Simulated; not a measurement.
{"series": "The ions of MoMeClₙ, in the gas", "what_changes": "the number of Cl ligands, n", "about": "These values are gathered from the members' own records, and the series may have further members that aren't given here. A pair of members is compared in the methods that have both. The methods disagree on it if two put it in opposite orders, each by more than any stated margin, and it's otherwise too close to tell if one is within that margin. Signs are counted likewise. A percentage is null where the mean size is within the margin. Agreement between methods doesn't show that they're right.", "quantities": [{"quantity": "the vertical ionisation energy, in eV", "methods_and_checks": ["Single points in PySCF, in a triple-zeta basis with diffuse functions (quadruple zeta for CCSD(T)), on ωB97X-D3(BJ) structures, with a shared spin–orbit shift and, unless the value is vertical, zero-point energy. A member may never have been made. The check that follows covers only the members that are marked as within it. On 24 measured vertical ionisation energies of transition metals' compounds (d⁰ and d¹⁰ halides and oxides, metallocenes and two carbonyls), ωB97M-V is off by a mean of 0.22 eV (2.3%), which passes the limit of 5% that was set beforehand, as do its trends."], "members": [{"member": "MoMe", "ωB97M-V": 7.18, "PBE0-D3(BJ)": 7.38, "r²SCAN-D4": 7.58, "B2GP-PLYP-D3(BJ)": 7.28, "CCSD(T)": 7.38}, {"member": "MoMeCl", "ωB97M-V": 8.1, "PBE0-D3(BJ)": 8.17, "r²SCAN-D4": 8.24, "B2GP-PLYP-D3(BJ)": 8.16, "CCSD(T)": 8.23}, {"member": "MoMeCl2", "ωB97M-V": 8.69, "PBE0-D3(BJ)": 8.58, "r²SCAN-D4": 8.36, "B2GP-PLYP-D3(BJ)": 8.5, "CCSD(T)": 8.57}, {"member": "MoMeCl3", "ωB97M-V": 8.73, "PBE0-D3(BJ)": 8.6, "r²SCAN-D4": 8.36, "B2GP-PLYP-D3(BJ)": 8.43, "CCSD(T)": 8.56}, {"member": "MoMeCl4", "ωB97M-V": 9.08, "PBE0-D3(BJ)": 8.84, "r²SCAN-D4": 8.52, "B2GP-PLYP-D3(BJ)": 8.56, "CCSD(T)": 8.78}, {"member": "MoMeCl5", "ωB97M-V": 9.96, "PBE0-D3(BJ)": 9.69, "r²SCAN-D4": 9.51, "B2GP-PLYP-D3(BJ)": 9.86, "CCSD(T)": 9.91}], "agreement": {"margin": 0.05, "all methods": {"on_each_member's_sign": {"agree": 6, "disagree": 0}, "on_each_pair's_order": {"agree": 14, "disagree": 0, "too_close_to_tell": 1}}, "PBE0-D3(BJ) against ωB97M-V": {"on_each_member's_sign": {"agree": 6, "disagree": 0}, "on_each_pair's_order": {"agree": 14, "disagree": 0, "too_close_to_tell": 1}, "mean_difference": -0.08, "mean_absolute_difference_as_percent_of_the_mean_size": 2.0, "mean_absolute_difference_in_changes_between_members_as_percent_of_their_mean_size": 19.5}, "r²SCAN-D4 against ωB97M-V": {"on_each_member's_sign": {"agree": 6, "disagree": 0}, "on_each_pair's_order": {"agree": 14, "disagree": 0, "too_close_to_tell": 1}, "mean_difference": -0.195, "mean_absolute_difference_as_percent_of_the_mean_size": 4.3, "mean_absolute_difference_in_changes_between_members_as_percent_of_their_mean_size": 39.2}, "B2GP-PLYP-D3(BJ) against ωB97M-V": {"on_each_member's_sign": {"agree": 6, "disagree": 0}, "on_each_pair's_order": {"agree": 14, "disagree": 0, "too_close_to_tell": 1}, "mean_difference": -0.158, "mean_absolute_difference_as_percent_of_the_mean_size": 2.5, "mean_absolute_difference_in_changes_between_members_as_percent_of_their_mean_size": 25.3}, "CCSD(T) against ωB97M-V": {"on_each_member's_sign": {"agree": 6, "disagree": 0}, "on_each_pair's_order": {"agree": 14, "disagree": 0, "too_close_to_tell": 1}, "mean_difference": -0.0517, "mean_absolute_difference_as_percent_of_the_mean_size": 1.9, "mean_absolute_difference_in_changes_between_members_as_percent_of_their_mean_size": 20.6}}}, {"quantity": "the adiabatic ionisation energy, in eV", "methods_and_checks": ["Single points in PySCF, in a triple-zeta basis with diffuse functions (quadruple zeta for CCSD(T)), on ωB97X-D3(BJ) structures, with a shared spin–orbit shift and, unless the value is vertical, zero-point energy. A member may never have been made. Each ion has the lowest form that any start reached. Other isomers weren't searched for, and may lie lower. The check that follows covers only the members that are marked as within it. On 23 measured adiabatic ionisation energies of transition metals' compounds (small oxides, carbonyls, Cp compounds and three monofluorides), ωB97M-V is off by a mean of 0.22 eV (2.9%), which passes the limit of 5% that was set beforehand, as do its trends."], "members": [{"member": "MoMe", "ωB97M-V": 7.16, "PBE0-D3(BJ)": 7.35, "r²SCAN-D4": 7.55, "B2GP-PLYP-D3(BJ)": 7.25, "CCSD(T)": 7.36}, {"member": "MoMeCl", "ωB97M-V": 7.97, "PBE0-D3(BJ)": 8.02, "r²SCAN-D4": 8.08, "B2GP-PLYP-D3(BJ)": 8.01, "CCSD(T)": 8.09}, {"member": "MoMeCl2", "ωB97M-V": 8.46, "PBE0-D3(BJ)": 8.36, "r²SCAN-D4": 8.2, "B2GP-PLYP-D3(BJ)": 8.29, "CCSD(T)": 8.39}, {"member": "MoMeCl3", "ωB97M-V": 8.54, "PBE0-D3(BJ)": 8.4, "r²SCAN-D4": 8.24, "B2GP-PLYP-D3(BJ)": 8.28, "CCSD(T)": 8.43}, {"member": "MoMeCl4", "note": "MoMeCl4⁺ has 1 stretched or broken Mo–C bond (3.36 Å) and 1 new C–Cl contact at a bonding distance (1.82 Å). So this value isn't comparable with an intact ion's.", "ωB97M-V": 7.97, "PBE0-D3(BJ)": 8.02, "r²SCAN-D4": 8.22, "B2GP-PLYP-D3(BJ)": 8.2, "CCSD(T)": 8.19}, {"member": "MoMeCl5", "note": "MoMeCl5⁺ has 1 stretched or broken Mo–C bond (3.60 Å) and 1 new C–Cl contact at a bonding distance (1.80 Å). So this value isn't comparable with an intact ion's.", "ωB97M-V": 6.66, "PBE0-D3(BJ)": 6.75, "r²SCAN-D4": 6.98, "B2GP-PLYP-D3(BJ)": 6.99, "CCSD(T)": 6.98}], "agreement": {"margin": 0.05, "all methods": {"on_each_member's_sign": {"agree": 6, "disagree": 0}, "on_each_pair's_order": {"agree": 11, "disagree": 0, "too_close_to_tell": 4}}, "PBE0-D3(BJ) against ωB97M-V": {"on_each_member's_sign": {"agree": 6, "disagree": 0}, "on_each_pair's_order": {"agree": 13, "disagree": 0, "too_close_to_tell": 2}, "mean_difference": 0.0233, "mean_absolute_difference_as_percent_of_the_mean_size": 1.3, "mean_absolute_difference_in_changes_between_members_as_percent_of_their_mean_size": 16.7}, "r²SCAN-D4 against ωB97M-V": {"on_each_member's_sign": {"agree": 6, "disagree": 0}, "on_each_pair's_order": {"agree": 11, "disagree": 0, "too_close_to_tell": 4}, "mean_difference": 0.085, "mean_absolute_difference_as_percent_of_the_mean_size": 3.5, "mean_absolute_difference_in_changes_between_members_as_percent_of_their_mean_size": 40.1}, "B2GP-PLYP-D3(BJ) against ωB97M-V": {"on_each_member's_sign": {"agree": 6, "disagree": 0}, "on_each_pair's_order": {"agree": 13, "disagree": 0, "too_close_to_tell": 2}, "mean_difference": 0.0433, "mean_absolute_difference_as_percent_of_the_mean_size": 2.4, "mean_absolute_difference_in_changes_between_members_as_percent_of_their_mean_size": 31.6}, "CCSD(T) against ωB97M-V": {"on_each_member's_sign": {"agree": 6, "disagree": 0}, "on_each_pair's_order": {"agree": 13, "disagree": 0, "too_close_to_tell": 2}, "mean_difference": 0.113, "mean_absolute_difference_as_percent_of_the_mean_size": 2.2, "mean_absolute_difference_in_changes_between_members_as_percent_of_their_mean_size": 23.3}}}, {"quantity": "the adiabatic electron affinity, in eV", "methods_and_checks": ["Single points in PySCF, in a triple-zeta basis with diffuse functions (quadruple zeta for CCSD(T)), on ωB97X-D3(BJ) structures, with a shared spin–orbit shift and, unless the value is vertical, zero-point energy. A member may never have been made. Each ion has the lowest form that any start reached. Other isomers weren't searched for, and may lie lower. The check that follows covers only the members that are marked as within it. On 36 measured adiabatic electron affinities of transition metals' compounds (mostly oxides and carbonyls, with only two halides), ωB97M-V is off by a mean of 0.20 eV (9.8%), which passes the limit of 12% that was set beforehand, as do its trends."], "members": [{"member": "MoMe", "note": "In the reference determinant of B2GP-PLYP-D3(BJ), MoMe⁻ is a mixture of spins (⟨S²⟩ is 6.60, against 6.00 for a pure quintet), which makes B2GP-PLYP-D3(BJ) less sure.", "ωB97M-V": 0.58, "PBE0-D3(BJ)": 0.36, "r²SCAN-D4": 0.36, "B2GP-PLYP-D3(BJ)": 0.45, "CCSD(T)": 0.63}, {"member": "MoMeCl", "ωB97M-V": 1.48, "PBE0-D3(BJ)": 1.48, "r²SCAN-D4": 1.42, "B2GP-PLYP-D3(BJ)": 1.47, "CCSD(T)": 1.6}, {"member": "MoMeCl2", "ωB97M-V": 2.11, "PBE0-D3(BJ)": 2.04, "r²SCAN-D4": 1.99, "B2GP-PLYP-D3(BJ)": 2.05, "CCSD(T)": 2.14}, {"member": "MoMeCl3", "ωB97M-V": 2.44, "PBE0-D3(BJ)": 2.25, "r²SCAN-D4": 2.12, "B2GP-PLYP-D3(BJ)": 2.23, "CCSD(T)": 2.38}, {"member": "MoMeCl4", "ωB97M-V": 3.88, "PBE0-D3(BJ)": 3.63, "r²SCAN-D4": 3.46, "B2GP-PLYP-D3(BJ)": 3.55, "CCSD(T)": 3.72}, {"member": "MoMeCl5", "ωB97M-V": 4.5, "PBE0-D3(BJ)": 4.19, "r²SCAN-D4": 3.97, "B2GP-PLYP-D3(BJ)": 3.95, "CCSD(T)": 4.23}], "agreement": {"margin": 0.05, "all methods": {"on_each_member's_sign": {"agree": 6, "disagree": 0}, "on_each_pair's_order": {"agree": 15, "disagree": 0}}, "PBE0-D3(BJ) against ωB97M-V": {"on_each_member's_sign": {"agree": 6, "disagree": 0}, "on_each_pair's_order": {"agree": 15, "disagree": 0}, "mean_difference": -0.173, "mean_absolute_difference_as_percent_of_the_mean_size": 6.9, "mean_absolute_difference_in_changes_between_members_as_percent_of_their_mean_size": 7.8}, "r²SCAN-D4 against ωB97M-V": {"on_each_member's_sign": {"agree": 6, "disagree": 0}, "on_each_pair's_order": {"agree": 15, "disagree": 0}, "mean_difference": -0.278, "mean_absolute_difference_as_percent_of_the_mean_size": 11.1, "mean_absolute_difference_in_changes_between_members_as_percent_of_their_mean_size": 12.3}, "B2GP-PLYP-D3(BJ) against ωB97M-V": {"on_each_member's_sign": {"agree": 6, "disagree": 0}, "on_each_pair's_order": {"agree": 15, "disagree": 0}, "mean_difference": -0.215, "mean_absolute_difference_as_percent_of_the_mean_size": 8.6, "mean_absolute_difference_in_changes_between_members_as_percent_of_their_mean_size": 13.2}, "CCSD(T) against ωB97M-V": {"on_each_member's_sign": {"agree": 6, "disagree": 0}, "on_each_pair's_order": {"agree": 15, "disagree": 0}, "mean_difference": -0.0483, "mean_absolute_difference_as_percent_of_the_mean_size": 4.6, "mean_absolute_difference_in_changes_between_members_as_percent_of_their_mean_size": 9.8}}}, {"quantity": "the peak of the total cross section for ionisation by electrons, in Å²", "methods_and_checks": ["The binary-encounter-Bethe (BEB) model, on PySCF's Hartree–Fock orbitals with its threshold moved to DFT's ionisation energy, or on G₀W₀'s levels from ωB97X-D3(BJ). Both have core potentials beyond Ne. On 1 measured peak cross section of a transition metal's compound, BEB on Hartree–Fock's levels is off by 0.30 Å² (2.0%), but that is too few to judge."], "members": [{"member": "MoMe", "BEB on Hartree–Fock's levels": 9.44, "BEB on G₀W₀'s levels": 11.0}, {"member": "MoMeCl", "BEB on Hartree–Fock's levels": 11.6, "BEB on G₀W₀'s levels": 13.4}, {"member": "MoMeCl2", "BEB on Hartree–Fock's levels": 13.5, "BEB on G₀W₀'s levels": 15.8}, {"member": "MoMeCl3", "BEB on Hartree–Fock's levels": 16.2, "BEB on G₀W₀'s levels": 18.6}, {"member": "MoMeCl4", "BEB on Hartree–Fock's levels": 18.7, "BEB on G₀W₀'s levels": 22.1}, {"member": "MoMeCl5", "BEB on Hartree–Fock's levels": 21.7, "BEB on G₀W₀'s levels": 25.8}], "agreement": {"BEB on G₀W₀'s levels against BEB on Hartree–Fock's levels": {"on_each_member's_sign": {"agree": 6, "disagree": 0}, "on_each_pair's_order": {"agree": 15, "disagree": 0}, "mean_difference": 2.59, "mean_absolute_difference_as_percent_of_the_mean_size": 17.1, "mean_absolute_difference_in_changes_between_members_as_percent_of_their_mean_size": 20.6}}}, {"quantity": "the mean static electronic polarisability, in Å³", "methods_and_checks": ["ωB97M-V without its VV10 term, in PySCF, with all electrons in x2c-TZVPPall and diffuse functions. The polarisability is the electronic part alone, from the dipole in small static fields. The check that follows covers only the members that are marked as within it. On 16 measured polarisabilities (of hydrides, halides, three metallocenes and OsO4), ωB97M-V is off by a mean of 0.31 Å³ (3.6%), which passes the limit of 6% that was set beforehand, as do its trends."], "members": [{"member": "MoMe", "ωB97M-V": 12.1}, {"member": "MoMeCl", "ωB97M-V": 11.5}, {"member": "MoMeCl2", "ωB97M-V": 12.6}, {"member": "MoMeCl3", "ωB97M-V": 15.0}, {"member": "MoMeCl4", "ωB97M-V": 17.8}, {"member": "MoMeCl5", "ωB97M-V": 21.2}]}]}